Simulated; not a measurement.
{"formula": "WIr2", "space_group": "Cmcm", "property": "Mössbauer parameters", "of": {"nucleus": "193Ir"}, "method": {"name": "r²SCAN", "program": "dft", "known_error": "These runs use's own PAW data, which differ from the ground state's."}, "notes": ["Spin–orbit coupling is left out, which can move the gradients at and beside W and Ir. In our tests it moved some heavy elements' by next to nothing, and Bi's in Bi₂Se₃ by over half."], "caution": "The crystal's structure or ground state is in some doubt; see the notes after the results.", "structure": {"cell": {"a": 2.771, "b": 14.372, "c": 4.402}, "sites": [["W", "4c", 0, 0.1116, 0.25], ["Ir", "4c", 0, 0.4439, 0.25], ["Ir", "4c", 0, 0.7757, 0.25]], "relaxed_in": "r²SCAN", "starting_structure": "a calculated one from the Alexandria database"}, "values": {"sites": {"Ir1": {"isomer_shift_mm_per_s": 0.7, "quadrupole_splitting_mm_per_s": -1.95, "Vzz_1e21_V_per_m2": -12.6, "asymmetry": 0.06, "Vzz_axis": "along c"}, "Ir2": {"isomer_shift_mm_per_s": 0.34, "quadrupole_splitting_mm_per_s": 1.07, "Vzz_1e21_V_per_m2": 6.91, "asymmetry": 0.04, "Vzz_axis": "along a (towards a neighbouring Ir)"}}, "mean_isomer_shift_mm_per_s": 0.52}, "ground_state": {"method": "r²SCAN", "program": "dft", "energy_above_hull_meV_per_atom": 23, "magnetic_order": "none"}, "notes_on_the_results": {"notes": ["The parameters are for atoms at rest. Velocities are for the γ ray of 73 keV. The splitting has the sign of eQVzz, for the ground level's tabulated quadrupole moment Q of +751 mb (Stone, IAEA, INDC(NDS)-0833, 2021). A site's number counts its element's sites in the structure's order.", "By Löwdin's projections in the DFT code, Ir1's d orbitals hold 7.87 electrons, and dxy + dx²−y² − (dxz + dyz)/2 − dz² is +0.01, with z along the axis of Vzz; Ir2's d orbitals hold 7.87 electrons, and dxy + dx²−y² − (dxz + dyz)/2 − dz² is −0.01, with z along the axis of Vzz. These counts move charge from anions to cations, so they compare only between sites with like neighbours, and to about 0.03 electron. A positive imbalance makes Vzz more positive, but uneven p orbitals, which aren't counted, often outweigh it.", "The isomer shift is against Ir metal, from the density at the nucleus by a straight line that is fitted to the measured shifts of 7 sites. So few sites make the known error itself unsure, and five of them are complex ions, which we calculated in salts of our own choice.", "The remaining notes are on the crystal's structure and ground state.", "The crystal lies 23 meV per atom above another structure of this formula, one from Alexandria in space group Pnma."]}, "run_times": {"this_property": ["r²SCAN single point with electric field gradients (6 atoms, 4,800 k-points): 51 s on 4 vCPUs (Intel Xeon).", "r²SCAN single point with electric field gradients on a coarser k-mesh as a check (6 atoms, 2,304 k-points): 61 s on 4 vCPUs (Intel Xeon).", "r²SCAN single point (6 atoms, 1,080 k-points): 42 s on 4 vCPUs (Intel Xeon).", "Together these used 10 vCPU-minutes."]}}